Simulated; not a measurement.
{"formula": "Li3AgS2", "space_group": "Ibam", "property": "spin–orbit splittings at the band edges", "method": {"name": "r²SCAN with spin–orbit coupling", "program": "dft", "known_error": "In our tests on 11 semiconductors with no atom heavier than tellurium, r²SCAN's split-off energies were typically 5% under the measured ones (in Carrier and Wei, arXiv:cond-mat/0403409), while its gaps are usually too narrow, and its spin splittings have had only one test against measurement (Sakano et al., arXiv:1205.3005)."}, "notes": ["The bands, and so the gap, were made self-consistent with spin–orbit coupling, with no atom moved.", "The crystal has an inversion, which with time reversal keeps every level twofold, so no band's spins are split.", "Coordinates of k are in the reciprocal axes of the conventional cell.", "The remaining notes are on the crystal's structure and ground state.", "r²SCAN puts Cu's and Ag's filled d levels too high, so such a compound's gap is typically 0.6 to 1.1 eV too narrow, and can close."], "structure": {"cell": {"a": 5.875, "b": 11.633, "c": 6.054}, "sites": [["Li", "4a", 0, 0, 0.25], ["Li", "8g", 0, 0.2647, 0.25], ["Ag", "4d", 0.5, 0, 0], ["S", "8j", 0.2108, 0.1401, 0]], "relaxed_in": "r²SCAN", "starting_structure": "a calculated one, made by putting other elements into a structure from the Materials Project or the Crystallography Open Database and relaxing it with the learned potential PET-OMat"}, "values": {"r²SCAN_gap_without_the_coupling_eV": 2.67, "r²SCAN_gap_with_the_coupling_eV": 2.65, "valence_top_at": "zone-boundary point k = (0, 1, 0)", "conduction_bottom_at": "Γ", "valence_spin_splitting_meV": 0, "valence_spin_splitting_coefficient_α_eV_Å": 0, "conduction_spin_splitting_meV": 0, "conduction_spin_splitting_coefficient_α_eV_Å": 0}, "ground_state": {"method": "r²SCAN", "program": "dft", "energy_above_hull_meV_per_atom": 8, "magnetic_order": "none"}, "notes_on_the_results": {"notes": ["Without the coupling, neither edge is a threefold level that lies clear of the other bands, so no split-off energy is given."]}, "run_times": {"this_property": ["r²SCAN+SOC single point with band energies (12 atoms, 48 k-points, with a search for the band edges over many further k-points): 13 s on 16 vCPUs (Intel Xeon)."]}}